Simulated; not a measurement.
{"formula": "SrSn5", "space_group": "Immm", "property": "Mössbauer parameters", "of": {"nucleus": "119Sn"}, "method": {"name": "r²SCAN", "program": "dft", "known_error": "In our tests its isomer shifts missed 27 measured ones by 0.12 mm/s on average, and its splittings were typically a quarter off, and too large for tin(II)."}, "notes": ["The parameters are for atoms at rest. Velocities are for the γ ray of 23.87 keV. The splitting has the sign of eQVzz, for the excited level's tabulated quadrupole moment Q of −132 mb (Stone, IAEA, INDC(NDS)-0833, 2021). A site's number counts its element's sites in the structure's order.", "The isomer shift is against CaSnO₃ or SnO₂, from the density at the nucleus by a straight line that is fitted to the measured shifts of 27 sites. How well it ranks similar crystals hasn't been tested.", "Spin–orbit coupling is left out, which can move the gradients at and beside Sn. In our tests it moved some heavy elements' by next to nothing, and Bi's in Bi₂Se₃ by over half.", "Where the asymmetry is near 1, the signs and Vzz's axis say little.", "The remaining notes are on the crystal's structure and ground state.", "r²SCAN puts grey tin, the reference for Sn, about 0.1 eV per atom too far below white tin, the metal (against the real difference in Mehl et al., arXiv:2010.07168). So a metal's formation energy can be about 0.1 eV too high for each Sn atom, as our fit to measured intermetallics also finds, with a wide scatter. That changes its energy above the hull only where elemental Sn is a competing phase."], "caution": "The crystal's structure or ground state is in some doubt; see the notes after the results.", "structure": {"cell": {"a": 4.521, "b": 7.132, "c": 11.007}, "sites": [["Sr", "2a", 0, 0, 0], ["Sn", "2d", 0.5, 0, 0.5], ["Sn", "8l", 0, 0.2064, 0.3354]], "relaxed_in": "r²SCAN", "starting_structure": "a calculated one from the Alexandria database"}, "values": {"sites": {"Sn1": {"isomer_shift_mm_per_s": 2.73, "quadrupole_splitting_mm_per_s": 1.23, "Vzz_1e21_V_per_m2": -14.6, "asymmetry": 0.29, "Vzz_axis": "along b (towards a neighbouring Sr)"}, "Sn2": {"isomer_shift_mm_per_s": 2.41, "quadrupole_splitting_mm_per_s": -0.85, "Vzz_1e21_V_per_m2": 9.13, "asymmetry": 0.89, "Vzz_axis": "at 70° to its shortest bond (to Sn)"}}, "mean_isomer_shift_mm_per_s": 2.47}, "ground_state": {"method": "r²SCAN", "program": "dft", "energy_above_hull_meV_per_atom": 70, "magnetic_order": "none"}, "notes_on_the_results": {"notes": ["By Löwdin's projections, Sn1's valence shell holds 1.59 s and 2.33 p electrons, of which the p orbital along the axis of Vzz holds 0.91 electrons, and the two across it 0.71 each on average; Sn2's valence shell holds 1.49 s and 2.55 p electrons, of which the p orbital along the axis of Vzz holds 0.78 electrons, and the two across it 0.89 each on average. These counts move charge from anions to cations, so they compare only between sites with like neighbours, and to about 0.03 electron. In our tests an imbalance of under 0.2 electron followed the gradient poorly. In a few test crystals an s electron was worth about +3.6 mm/s of shift, and a p electron −0.4.", "The remaining notes are on the crystal's structure and ground state.", "Learned potentials relaxed some other structures of this formula and put them higher, and DFT didn't calculate them, so one may still be lower."]}, "run_times": {"this_property": ["r²SCAN single point with electric field gradients, 2 runs (6 atoms): 8 s (1,080 k-points) and 12 s (2,400 k-points) on 16 vCPUs (AMD EPYC).", "r²SCAN single point (6 atoms, 540 k-points): 14 s on 4 vCPUs (AMD EPYC).", "Together these used 6.3 vCPU-minutes."]}}